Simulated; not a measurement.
{"formula": "CsBaPSe4", "space_group": "P2_1/m", "property": "orbital make-up of the electronic states", "method": {"name": "r²SCAN+rVV10, with Löwdin's projections of the states", "program": "our DFT code", "known_error": "In our tests on 61 crystals, our DFT code and VASP agreed within 0.05 eV on a centre and 1 point on a share nine times in ten, but another choice of orbitals often changes a share by 10 to 60% of itself, and typically moves a centre by 0.1 eV, or by 0.3 for an early metal's d and 0.7 for a metal's p."}, "notes": ["Our DFT code projects the states on free atoms' orbitals, made orthogonal by Löwdin's method, and our own script averages over energy, so counts and shares are approximate.", "A shell's centre is the mean energy of the middle 80% of its filled states, over all its element's atoms, and its marks are the means around their 10% and 90% points. Its count includes its share of the bonds, so a formally empty shell has one too.", "Energies are from the valence-band top, and states are counted down to −17 eV. A shell may have gaps between its marks, so its centre is a mean and needn't be a level. Weight in a distant band can pull a mark far out, and the centre too.", "The shares of the highest filled and the lowest empty state are means over any states that are degenerate with them. Those within 0.3 eV can differ, since a flatter band nearby can outweigh that state.", "The empty d shell of Ba is projected on for the shares, and not for the counts.", "The empty d shell of Cs isn't projected on, so the other atoms' shares take in part of that weight.", "The d shell of Ba is wide enough to take in part of the neighbours' states, so its weight in the filled states can be too high.", "These states are calculated without spin–orbit coupling, which would split Ba 5p, Cs 5p and Se 4p.", "The remaining notes are on the crystal's structure and ground state.", "The gap in r²SCAN+rVV10 is typically 20 to 30% too narrow, by our tests."], "caution": "Some of these results are doubtful; see the notes after them.", "values": {"filled_shells": {"Cs 5p": {"electrons_per_atom": 6.0, "centre_eV": -7.9, "lower_mark_eV": -8.1, "upper_mark_eV": -7.7}, "Ba 5p": {"electrons_per_atom": 6.0, "centre_eV": -12.31, "lower_mark_eV": -13.0, "upper_mark_eV": -11.8}, "P 3p": {"electrons_per_atom": 3.0, "centre_eV": null, "lower_mark_eV": null, "upper_mark_eV": -4.3}, "Se 4p": {"electrons_per_atom": 4.8, "centre_eV": -1.83, "lower_mark_eV": -5.3, "upper_mark_eV": -0.5}}, "shares_within_0.3_eV_of_the_valence_band_top_percent": {"Se 4p": 95, "Ba 5d": 3, "the rest": 2}, "shares_within_0.3_eV_of_the_conduction_band_bottom_percent": {"Se 4p": 50, "Ba 5d": 7, "P 3p": 1, "the rest": 41}, "shares_of_the_highest_filled_state_percent": {"Se 4p": 98, "Ba 5d": 1, "the rest": 1}, "shares_of_the_lowest_empty_state_percent": {"Se 4p": 50, "Ba 5d": 8, "the rest": 42}}, "structure": {"cell": {"a": 6.774, "b": 7.143, "c": 10.049, "beta": 110.01}, "sites": [["Cs", "2e", 0.1753, 0.25, 0.4094], ["Ba", "2e", 0.2823, 0.25, 0.9672], ["P", "2e", 0.6651, 0.25, 0.7902], ["Se", "2e", 0.8272, 0.25, 0.0256], ["Se", "2e", 0.8845, 0.25, 0.6739], ["Se", "4f", 0.4647, -0.0011, 0.7414]], "relaxed_in": "r²SCAN+rVV10", "starting_structure": "a calculated one from the Open Quantum Materials Database"}, "ground_state": {"method": "r²SCAN+rVV10", "program": "our DFT code", "energy_above_hull_meV_per_atom": 0, "magnetic_order": "none"}, "notes_on_the_results": {"notes": ["Part of P 3p lies far down, among the s bands, which pull its lower mark down to −12.8 eV, and can pull its centre too, which comes out at −6.48 eV, so neither is given as a value.", "The highest energy at which Cs 5p holds most of the states is −7.60 eV, and the next band begins 2.65 eV above that. The highest energy at which Ba 5p holds most of the states is −11.70 eV, and the next band begins 2.90 eV above that.", "The rest of the states lies in shells that aren't named, such as most elements' outer s, or in no orbital, as between the atoms. At the conduction-band bottom it is so large that the named shells are a poor description. Most metals' empty p shells aren't projected on, so their neighbours' counts and shares take in part of that weight."]}, "run_times": {"this_property": ["Our DFT code, r²SCAN+rVV10 single point with density of states, 2 runs (14 atoms, 48 k-points, 432-point k-mesh for the density of states): 30 to 67 s each on 16 vCPUs.", "Of these, the runs added for the analysis of the shells (methods run: r²SCAN+rVV10) used 18 vCPU-minutes.", "Of these, the runs added for the analysis of the band edges (methods run: r²SCAN+rVV10) used 8.0 vCPU-minutes.", "A calculation may also rest on runs that weren't added for it."]}}